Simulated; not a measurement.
{"formula": "Sc2Rh3Zn2", "space_group": "C2/m", "property": "electric field gradients and quadrupole couplings", "method": {"name": "r²SCAN", "program": "dft", "known_error": "In our tests on 74 crystals, 83 quadrupole couplings of various elements lay typically 10% from the measured ones, and within 25% four times in five, though small ones can be far off."}, "notes": ["The gradients are for atoms at rest. Vzz is the tensor's principal value of largest size. A coupling is the size of eQVzz/h, for the isotope's tabulated quadrupole moment Q (Stone, IAEA, INDC(NDS)-0833, 2021). A site's number counts its element's sites in the structure's order."], "caution": "Some of these results are doubtful; see the notes after them.", "structure": {"cell": {"a": 7.693, "b": 4.431, "c": 7.321, "beta": 118.86}, "sites": [["Sc", "4i", 0.2584, 0, 0.8392], ["Rh", "2a", 0, 0, 0], ["Rh", "4i", 0.4632, 0, 0.2807], ["Zn", "4i", 0.1831, 0, 0.3984]], "relaxed_in": "r²SCAN", "starting_structure": "a calculated one from the Alexandria database"}, "values": {"sites": {"Sc": {"Vzz_1e21_V_per_m2": 1.84, "asymmetry": 0.73, "Vzz_axis": "towards a neighbouring Rh", "isotope": "45Sc", "quadrupole_coupling_size_MHz": 9.79, "highest_NQR_line_MHz": 1.98}, "Rh1": {"Vzz_1e21_V_per_m2": -9.46, "asymmetry": 0.22}, "Rh2": {"Vzz_1e21_V_per_m2": -2.71, "asymmetry": 0.02}, "Zn": {"Vzz_1e21_V_per_m2": -4.5, "asymmetry": 0.81, "isotope": "67Zn", "quadrupole_coupling_size_MHz": 13.3, "highest_NQR_line_MHz": 3.63}}}, "ground_state": {"method": "r²SCAN", "program": "dft", "energy_above_hull_meV_per_atom": 91, "magnetic_order": "none"}, "notes_on_the_results": {"notes": ["At Rh1, Rh2 and Zn, a coarser mesh of k-points may change the gradient by up to a quarter, or by 0.04 × 10²¹ V/m² where it is small.", "Where the asymmetry is near 1, Vzz's sign and axis say little."]}, "run_times": {"this_property": ["r²SCAN single point with electric field gradients, 2 runs (7 atoms): 17 s (1,764 k-points) and 30 s (3,971 k-points) on 16 vCPUs (AMD EPYC)."]}}